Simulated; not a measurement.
{"subject": "A step of wet etching: the P–O bond of PO(OH)₂–OPO(OH)₂, attacked in water by water, helped by H₃PO₄, with 3 further water molecules", "context": "The cluster is a free molecule that stands for one site of phosphosilicate glass, with no lattice to hold it. The etchant is met in hot phosphoric acid. Clusters and etchants are crossed systematically, so this needn't be a workable etch, and one step's rate isn't a film's etch rate.", "cluster_smiles": "O=P(O)(O)[O:2][P:1](=O)(O)O", "etchant_smiles": "[OH2:3].OP(O)(O)=O", "numbered_atoms": "1 is the centre, 2 leaves it, and 3 or an atom like it attacks. Protons on N, O, S and halogens are free to move, so the names are of the starting forms.", "total_charge": 0, "method": {"search": "A learned potential (OrbMol-v2), with a correction for the solvent that we fitted to DFT, searched at random for the complexes, intermediates and saddles, with protons passing directly or by way of the other molecules. It kept only paths on which the named etchant breaks the named bond, though a water may bind the centre too, and which leave the cluster's other bonds whole. So an attack by another of the molecules, on another bond or on a capping group may be faster. Most of that search ran on a quicker network that we taught to copy the potential, which then refined the lowest. All structures are closed shells, so no path by way of radicals, or of the solid's own electrons and holes, was searched.", "structures_and_vibrations": "B3LYP-D4 in PySCF, in a C-PCM continuum of water with SMD's radii (but at least 2 Å for metals), then converged the lowest candidates, followed each saddle downhill to both its ends by relaxations in short steps, and gave the vibrations, by differences of its forces. Its basis is def2-SVP on H to F, and def2-TZVP on heavier atoms without the main groups' f functions, with diffuse functions on N, chalcogens and halogens. Every structure, vibration and energy here is from DFT or beyond. ", "energies": "Final energies are single points by PySCF, in the def2-TZVPD basis with density fitting, in SMD's continuum of water at 25 °C, with SMD18's radii for Br and I and at least 2 Å for each metal. Elements past Kr have def2's scalar-relativistic core potentials, and there is no other relativity, no spin–orbit coupling and no counterpoise correction. The second continuum is C-PCM, with 1.2 times the van der Waals radii (1.32 Å for H, and at least 2.4 Å for metals) and no surface tensions. The values in a vacuum are on the same structures. There most ions with two or more negative charges don't bind their last electrons, which only the basis holds in. CCSD(T) is a composite estimate of its basis limit in a vacuum, with ωB97M-V's solvation energy added: Hartree–Fock in quadruple zeta, MP2's correlation extrapolated from triple and quadruple zeta (both by PySCF), and Psi4's DLPNO-CCSD(T) less its local MP2 in triple zeta, with its normal cut-offs, but for a tight one on pairs and looser ones on triples. The bases are jun-cc-pV(n+d)Z for H, B to F and Al to Cl, cc-pwCVnZ for the d block, and aug-cc-pwCVnZ less its highest diffuse shell for the heavier p block, with core potentials from Cu on. The d block's outer cores and the heavier p block's d shells are correlated, and other cores are frozen. On 14 small reactions of ours, the local approximation was 0.014 eV (0.6% of their mean size) from canonical CCSD(T) on average, and at most 0.04 eV (3%), and bound every complex a little too weakly.", "charges_and_bond_orders": "Charges, Wiberg's bond orders (both in intrinsic atomic orbitals) and frontier levels are ωB97M-V's in SMD. Atoms are numbered by their lines in that point's own structure, and angles are in degrees.", "free_energies": "A free energy adds to each method's energy the zero-point and thermal terms of a rigid rotor and harmonic oscillator, with Grimme's free-rotor entropy for soft modes, at 1 mol/L. Each state is the lowest arrangement that was found for it, with no symmetry number or entropy of conformers, so values are for one bond. Changes of conformer and of hydrogen bonds, the moves of protons away from an intermediate's centre or within the reactants' and products' complexes, and a metal's uptake of water are all taken to be fast.", "barriers_and_rates": "The barrier is the largest rise in free energy along the path, from the separate reactants, their complex, or any intermediate that is reached before that rise's top. B3LYP-D4, with estimated thermal terms, judges which minima off the path are so reached. But where such a minimum seemed deep enough to raise the barrier, and its way in lay within about 30 kJ/mol of that top, ωB97M-V at 25 °C settles it for all methods. Every method's barrier is along the path that is lowest by ωB97M-V, which needn't be its own lowest. Rates are Eyring's, with no tunnelling or recrossing. The continuum is that of pure water at 25 °C at every temperature, which is a rough stand-in for a hot or concentrated bath, and its own entropy is counted in the energy. Bringing molecules together costs a gas's entropy here, so a barrier from the separate reactants probably grows too fast with temperature, by roughly 15 kJ/mol in 100 K, and these rates give no reliable activation energy."}, "known_errors": "These calculations missed their check against measurements, in every method. On 31 measured rates of molecules in water, ωB97M-V's barriers are 13 kJ/mol (17%) off on average, which is over a hundredfold in rate. It orders 49 of 53 clearly different pairs of molecules' rates rightly, but its differences are about as far off as the measured ones are large. Against 19 etch rates of Si, Ge and their compounds, each taken as one site's barrier, it's 27 kJ/mol (30%) off, and orders only 16 of 21 clear pairs rightly, so it doesn't predict selectivities. Its 22 activation energies are 30 kJ/mol (51%) too low on average. No molecule tested an oxidation, fluoride's attack on Si, or any bond of Si or Ge but Si–O, and nothing tested HfO₂, ZrO₂, a low-k film or any III–V compound but AlN. For 11 hydrolyses on phosphorus, ωB97M-V's barriers are 12 kJ/mol (12%) off on average. Water's own path also runs in such a bath, so a barrier above water's doesn't mean that this etchant slows the step. In our own tests, three new searches in place of the one, with an earlier and less thorough way of following them up, moved 102 barriers by 4 kJ/mol (6%) on average, 13 of them by over 10, and by at most 26. Converging and vibrating the structures again in a triple-zeta basis on every atom moved 21 smaller cases' barriers by 1.2 kJ/mol (1.4%) on average, and by at most 4. The forces leave out the grid's response. Adding it, on a finer grid, moved 34 structures' free energies by 0.3 kJ/mol on average (0.4% of a typical barrier), and by at most 3.", "separate_reactants": {"about": "The zero of every level is the cluster alone at 1 mol/L, and the etchant together with its waters at 1 mol/L, each in the continuum.", "cluster": {"centre": "P6", "centre's_charge": 2.28, "centre's_neighbours": [{"atoms": "P6–O5", "group": "O(P), which leaves", "length_ang": 1.608, "bond_order": 0.7, "charge": -0.93, "hydrogen_bonds_accepted": 0}, {"atoms": "P6–O7", "group": "O", "length_ang": 1.475, "bond_order": 1.2, "charge": -1.03, "hydrogen_bonds_accepted": 1, "angle_from_the_leaving_atom": 110}, {"atoms": "P6–O8", "group": "OH", "length_ang": 1.564, "bond_order": 0.82, "charge": -0.83, "hydrogen_bonds_accepted": 0, "angle_from_the_leaving_atom": 106}, {"atoms": "P6–O9", "group": "OH", "length_ang": 1.561, "bond_order": 0.82, "charge": -0.83, "hydrogen_bonds_accepted": 0, "angle_from_the_leaving_atom": 104}], "highest_filled_eV": -11.633, "lowest_empty_eV": 0.634}, "etchant_with_its_waters": {"molecules": "H₃PO₄ + 4 H₂O", "highest_filled_eV": -11.133}}, "mechanism": "direct: no adduct of the new group was found to lie on the path", "lowest_path_found": [{"point": "the reactants' complex", "molecules": "H₃P₂O₇⁻ + H₃PO₄ + H₃O⁺ + 3 H₂O", "free_energy_at_25_C_kJ_per_mol": {"ωB97M-V": -37.1, "PBE0-D3(BJ)": -55.5, "r²SCAN-D4": -54.4, "LC-ωPBE-D3(BJ)": -45.2, "ωB97M-V in C-PCM": -29.1}, "energy_without_thermal_terms_by_ωB97M-V_kJ_per_mol": -107.9, "centre": "P6", "centre's_charge": 2.25, "centre's_neighbours": [{"atoms": "P6–O5", "group": "O(P), which leaves", "length_ang": 1.636, "bond_order": 0.64, "charge": -0.95, "hydrogen_bonds_accepted": 0}, {"atoms": "P6–O7", "group": "O", "length_ang": 1.5, "bond_order": 1.06, "charge": -1.03, "hydrogen_bonds_accepted": 1, "angle_from_the_leaving_atom": 108}, {"atoms": "P6–O8", "group": "O", "length_ang": 1.496, "bond_order": 1.06, "charge": -1.03, "hydrogen_bonds_accepted": 1, "angle_from_the_leaving_atom": 105}, {"atoms": "P6–O9", "group": "OH", "length_ang": 1.577, "bond_order": 0.8, "charge": -0.87, "hydrogen_bonds_accepted": 0, "angle_from_the_leaving_atom": 104}]}, {"point": "saddle 1", "what": "Between the two ends of its descents, P6–O17 forms, P6–O5 breaks, H24 moves from O10 to O1 and H26 moves from O8 to O13.", "unstable_mode_per_cm": "187i", "that_mode_mostly_changes": ["P6–O17", "O5–P6"], "free_energy_at_25_C_kJ_per_mol": {"ωB97M-V": 77.2, "PBE0-D3(BJ)": 69.0, "r²SCAN-D4": 56.9, "LC-ωPBE-D3(BJ)": 82.1, "ωB97M-V in C-PCM": 92.9}, "energy_without_thermal_terms_by_ωB97M-V_kJ_per_mol": 13.4, "centre": "P6", "centre's_charge": 2.18, "centre's_neighbours": [{"atoms": "P6–O5", "group": "O(P), which leaves", "length_ang": 2.297, "bond_order": 0.15, "charge": -1.0, "hydrogen_bonds_accepted": 1}, {"atoms": "P6–O7", "group": "O", "length_ang": 1.502, "bond_order": 1.06, "charge": -0.98, "hydrogen_bonds_accepted": 2, "angle_from_the_leaving_atom": 92}, {"atoms": "P6–O8", "group": "O", "length_ang": 1.492, "bond_order": 1.11, "charge": -0.99, "hydrogen_bonds_accepted": 1, "angle_from_the_leaving_atom": 91}, {"atoms": "P6–O9", "group": "O", "length_ang": 1.483, "bond_order": 1.18, "charge": -1.01, "hydrogen_bonds_accepted": 1, "angle_from_the_leaving_atom": 92}, {"atoms": "P6–O17", "group": "OH₂", "length_ang": 2.446, "bond_order": 0.11, "charge": -0.76, "hydrogen_bonds_accepted": 0, "angle_from_the_leaving_atom": 177}], "other_changing_bonds": [{"atoms": "O1–H24", "length_ang": 1.043, "bond_order": 0.62}, {"atoms": "O8–H26", "length_ang": 1.506, "bond_order": 0.19}, {"atoms": "O10–H24", "length_ang": 1.505, "bond_order": 0.2}, {"atoms": "O13–H26", "length_ang": 1.034, "bond_order": 0.63}]}, {"point": "the products' complex", "molecules": "2 H₃PO₄ + H₂PO₄⁻ + H₃O⁺ + 2 H₂O", "free_energy_at_25_C_kJ_per_mol": {"ωB97M-V": -60.0, "PBE0-D3(BJ)": -78.1, "r²SCAN-D4": -78.9, "LC-ωPBE-D3(BJ)": -68.8, "ωB97M-V in C-PCM": -57.5}, "energy_without_thermal_terms_by_ωB97M-V_kJ_per_mol": -126.9, "centre": "P6", "centre's_charge": 2.26, "centre's_neighbours": [{"atoms": "P6–O5", "group": "OH(P), which leaves", "length_ang": 3.63, "bond_order": 0, "charge": -0.88, "hydrogen_bonds_accepted": 0}, {"atoms": "P6–O7", "group": "O", "length_ang": 1.505, "bond_order": 1.03, "charge": -1.01, "hydrogen_bonds_accepted": 2}, {"atoms": "P6–O8", "group": "OH", "length_ang": 1.591, "bond_order": 0.77, "charge": -0.85, "hydrogen_bonds_accepted": 0}, {"atoms": "P6–O9", "group": "OH", "length_ang": 1.582, "bond_order": 0.79, "charge": -0.88, "hydrogen_bonds_accepted": 0}, {"atoms": "P6–O18", "group": "O", "length_ang": 1.522, "bond_order": 0.97, "charge": -0.99, "hydrogen_bonds_accepted": 2}], "imaginary_modes_counted_as_real_per_cm": ["22i"]}], "barrier": {"at_25_C_kJ_per_mol": {"ωB97M-V": 114.3, "PBE0-D3(BJ)": 124.4, "r²SCAN-D4": 111.3, "LC-ωPBE-D3(BJ)": 127.3, "ωB97M-V in C-PCM": 121.9}, "range_over_the_methods_kJ_per_mol": 16.0, "that_range_as_percent_of_ωB97M-V's_barrier": 14, "by_ωB97M-V_it_runs": "from the reactants' complex to saddle 1", "its_parts_by_ωB97M-V_kJ_per_mol": {"energy_in_a_vacuum": 90.9, "the_continuum": 30.4, "zero_point_energy": -4.6, "thermal_enthalpy": 1.0, "minus_T_times_entropy": -3.4}, "the_same_rise_by_the_structures'_B3LYP-D4_kJ_per_mol": 119.8}, "rates": [{"celsius": 25, "barrier_by_ωB97M-V_kJ_per_mol": 114.3, "log10_of_the_rate_per_second_with_1_mol_per_L_of_etchant": {"ωB97M-V": -7.2, "PBE0-D3(BJ)": -9.0, "r²SCAN-D4": -6.7, "LC-ωPBE-D3(BJ)": -9.5, "ωB97M-V in C-PCM": -8.6}, "log10_of_the_dilute_rate_constant_from_the_separate_reactants_by_ωB97M-V_L_per_mol_s": -0.7}, {"celsius": 80, "barrier_by_ωB97M-V_kJ_per_mol": 113.7, "log10_of_the_rate_per_second_with_1_mol_per_L_of_etchant": {"ωB97M-V": -3.9, "PBE0-D3(BJ)": -5.4, "r²SCAN-D4": -3.5, "LC-ωPBE-D3(BJ)": -5.9, "ωB97M-V in C-PCM": -5.1}}, {"celsius": 160, "barrier_by_ωB97M-V_kJ_per_mol": 112.8, "log10_of_the_rate_per_second_with_1_mol_per_L_of_etchant": {"ωB97M-V": -0.6, "PBE0-D3(BJ)": -1.9, "r²SCAN-D4": -0.3, "LC-ωPBE-D3(BJ)": -2.2, "ωB97M-V in C-PCM": -1.8}}], "net_reaction": {"about": "That bond's reaction with the neutral reagent, between separate molecules in the continuum with no explicit water, each at 1 mol/L but for water, which is pure. Against eight measured equilibria, ωB97M-V's net reactions are 28 kJ/mol (109%) too favourable for the four in which HF replaces a borate's OH, and 6 (47%) off on average for the rest.", "smiles": "O + O=P(O)(O)OP(=O)(O)O >> O=P(O)(O)O + O=P(O)(O)O", "free_energy_at_25_C_kJ_per_mol": {"ωB97M-V": -27.7, "PBE0-D3(BJ)": -26.0, "r²SCAN-D4": -27.0, "LC-ωPBE-D3(BJ)": -25.9, "CCSD(T)": -26.2, "ωB97M-V in C-PCM": -25.3}, "energy_without_thermal_terms_by_ωB97M-V_kJ_per_mol": -11.7}, "other_saddles_or_held_points": {"about": "These are the structures' own B3LYP-D4 energies, with no thermal terms, above the reactants' complex. None is on the paths above.", "list": [{"between": ["the products' complex", "an adduct"], "is_a_saddle": true, "energy_kJ_per_mol": 111.4, "changing_bonds_ang": ["O–P 2.07"]}, {"between": ["the reactants' complex", "an intermediate with the bond broken and nothing in its place"], "is_a_saddle": false, "energy_kJ_per_mol": 140.5, "changing_bonds_ang": ["O–P 3.33"]}, {"between": ["the reactants' complex", "an adduct"], "is_a_saddle": true, "energy_kJ_per_mol": 145.5, "changing_bonds_ang": ["P–O 1.83", "O–H 1.02", "O–H 1.21", "O–H 1.56", "O–H 1.21"]}, {"between": ["the products' complex", "an intermediate with the bond broken and nothing in its place"], "is_a_saddle": false, "energy_kJ_per_mol": 155.1, "changing_bonds_ang": ["P–O 3.33"]}]}, "starts_in_the_search": 9213, "series": ["PO(OH)₂ bound to a bridge, in which what changes is the group that leaves", "PO(OH)₂–OPO(OH)₂ with each etchant"], "structures_ang": {"the separate cluster": ["O -0.578 -0.201 -2.831", "P -0.527 -0.591 -1.422", "O -1.916 -0.694 -0.712", "O 0.151 -1.978 -1.102", "O 0.312 0.488 -0.564", "P 0.340 0.759 1.021", "O -0.863 0.176 1.643", "O 1.729 0.255 1.533", "O 0.574 2.297 1.148", "H -1.868 -0.530 0.266", "H 1.006 -2.145 -1.539", "H 1.813 -0.707 1.668", "H -0.173 2.870 0.891"], "the reactants' complex": ["O -0.460 -2.172 0.248", "P -0.601 -1.454 -1.047", "O -1.764 -1.985 -1.942", "O 0.615 -1.519 -2.003", "O -0.844 0.104 -0.828", "P -1.810 1.013 0.130", "O -1.847 0.382 1.490", "O -1.290 2.409 -0.006", "O -3.220 0.945 -0.574", "O 1.232 2.707 0.080", "O 0.194 0.435 2.973", "P 1.507 -0.182 2.409", "O 2.523 -0.193 3.614", "O 1.271 -1.685 2.058", "O 2.117 0.600 1.289", "O -4.124 -1.574 -0.851", "O 2.190 2.113 -2.224", "O 2.728 -0.374 -1.149", "H -2.686 -1.924 -1.538", "H 2.583 -0.096 -0.207", "H 0.204 2.623 0.050", "H -3.638 0.040 -0.613", "H 1.565 1.918 0.628", "H 1.579 2.535 -0.873", "H -0.646 0.414 2.360", "H 2.236 -0.671 4.412", "H 0.582 -1.875 1.325", "H -4.316 -2.074 -0.040", "H -4.898 -1.695 -1.425", "H 2.467 1.191 -2.013", "H 1.505 2.026 -2.907", "H 3.557 -0.877 -1.170", "H 1.492 -1.105 -1.655"], "saddle 1": ["O 1.856 -0.660 2.879", "P 0.611 -0.450 1.982", "O -0.545 -1.143 2.772", "O 0.264 1.089 1.917", "O 0.780 -0.977 0.581", "P 1.374 0.331 -1.212", "O 0.843 1.567 -0.545", "O 0.468 -0.451 -2.102", "O 2.804 -0.033 -1.065", "O 3.921 -0.273 1.448", "O -3.396 -2.797 -0.743", "P -2.196 -1.862 -0.354", "O -1.970 -0.880 -1.538", "O -2.529 -1.189 0.943", "O -0.937 -2.795 -0.241", "O -2.455 1.378 1.214", "O 1.881 1.748 -3.139", "O -1.722 2.310 -0.969", "H -1.380 -1.222 2.225", "H 0.497 1.452 0.998", "H -0.759 2.066 -0.929", "H 3.562 -0.153 0.533", "H 4.381 0.556 1.657", "H 2.744 -0.493 2.360", "H -3.351 -3.215 -1.622", "H -0.986 -0.671 -1.780", "H -2.091 1.777 -1.692", "H -1.624 1.453 1.739", "H -2.574 0.376 1.079", "H 2.534 2.419 -2.884", "H 2.329 1.221 -3.820", "H -0.136 -2.269 0.055", "H -2.201 1.789 0.256"], "the products' complex": ["O 1.083 2.870 0.421", "P -0.041 2.676 1.486", "O -1.252 1.988 0.927", "O -0.269 4.164 1.940", "O 0.511 1.939 2.747", "P -0.695 -1.385 1.930", "O -0.515 -2.192 0.672", "O -1.130 -2.430 3.048", "O -1.936 -0.408 1.835", "O -1.579 -0.479 -5.004", "O -1.250 1.111 -1.535", "P 0.044 0.303 -1.907", "O -0.219 -1.216 -1.670", "O 0.230 0.454 -3.441", "O 1.249 0.823 -1.169", "O 2.052 -3.060 0.109", "O 2.428 -0.594 0.653", "O 0.528 -0.596 2.374", "H -1.247 -2.053 3.937", "H -0.900 4.291 2.672", "H 1.177 2.101 -0.235", "H -1.718 0.511 1.497", "H -2.379 0.073 -4.997", "H -1.880 -1.355 -4.712", "H -1.288 1.469 -0.591", "H -0.358 -1.546 -0.709", "H -0.506 0.078 -4.047", "H 0.508 0.918 2.665", "H 2.114 -3.305 -0.828", "H 1.720 -0.558 1.394", "H 2.405 -1.580 0.356", "H 2.028 -0.053 -0.107", "H 1.087 -2.957 0.291"]}, "run_times": ["search by a learned potential (OrbMol-v2) plus a model of solvation (33 atoms): 1,196 s on 32 vCPUs (AMD EPYC).", "convergence of saddles, with the descents to their ends, by B3LYP-D4 in C-PCM water, in PySCF, 5 runs (33 atoms): 935 to 2,327 s each on 16 vCPUs (AMD EPYC, Intel Xeon).", "relaxation of the lowest candidates by B3LYP-D4 in C-PCM water, in PySCF, 2 runs (33 atoms): 779 to 877 s each on 16 vCPUs (AMD EPYC).", "vibrations by B3LYP-D4 in C-PCM water, in PySCF, 3 runs (33 atoms): 1,438 to 1,848 s each on 32 vCPUs (AMD EPYC).", "def2-TZVPD single points in PySCF, in four functionals in SMD water, and in ωB97M-V also in C-PCM and a vacuum, 6 runs (33 atoms): 1,237 to 1,675 s each on 8 vCPUs (AMD EPYC, Intel Xeon).", "search by a learned potential (OrbMol-v2) plus a model of solvation, 2 runs (13 to 20 atoms): 131 to 636 s each on 16 vCPUs (AMD EPYC, Intel Xeon).", "relaxation of the lowest candidates by B3LYP-D4 in C-PCM water, in PySCF, 3 runs (3 to 13 atoms): 17 to 164 s each on 4 vCPUs (AMD EPYC).", "vibrations by B3LYP-D4 in C-PCM water, in PySCF, 2 runs (13 to 20 atoms): 188 to 343 s each on 16 vCPUs (AMD EPYC, Intel Xeon).", "relaxation of the lowest candidates by B3LYP-D4 in C-PCM water, in PySCF (20 atoms): 182 s on 8 vCPUs (AMD EPYC).", "search by a learned potential (OrbMol-v2) plus a model of solvation, 2 runs (3 to 8 atoms): 10 to 161 s each on 4 vCPUs (AMD EPYC).", "vibrations by B3LYP-D4 in C-PCM water, in PySCF, 2 runs (3 to 8 atoms): 7 to 79 s each on 4 vCPUs (AMD EPYC).", "def2-TZVPD single points in PySCF, in four functionals in SMD water, and in ωB97M-V also in C-PCM and a vacuum, 4 runs (3 to 20 atoms): 18 to 464 s each on 4 vCPUs (AMD EPYC, Intel Xeon)."]}